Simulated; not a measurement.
{"formula": "LaScGa2Al2", "space_group": "P-3m1", "property": "electric field gradients and quadrupole couplings", "method": {"name": "r²SCAN", "program": "dft", "known_error": "In our tests on 74 crystals, 83 quadrupole couplings of various elements lay typically 10% from the measured ones, and within 25% four times in five, though small ones can be far off."}, "notes": ["The gradients are for atoms at rest. Vzz is the tensor's principal value of largest size. A coupling is the size of eQVzz/h, for the isotope's tabulated quadrupole moment Q (Stone, IAEA, INDC(NDS)-0833, 2021)."], "caution": "Some of these results are doubtful; see the notes after them.", "values": {"sites": {"La": {"Vzz_1e21_V_per_m2": -4.82, "asymmetry": 0.0, "isotope": "139La", "quadrupole_coupling_size_MHz": 24.0, "highest_NQR_line_MHz": 5.15}, "Sc": {"Vzz_1e21_V_per_m2": -1.56, "asymmetry": 0.0, "isotope": "45Sc", "quadrupole_coupling_size_MHz": 8.31, "highest_NQR_line_MHz": 1.78}, "Ga": {"Vzz_1e21_V_per_m2": 4.35, "asymmetry": 0.0, "isotope": "69Ga", "quadrupole_coupling_size_MHz": 18.0, "highest_NQR_line_MHz": 9.0}, "Al": {"Vzz_1e21_V_per_m2": 1.59, "asymmetry": 0.0, "Vzz_axis": "along c", "isotope": "27Al", "quadrupole_coupling_size_MHz": 5.62, "highest_NQR_line_MHz": 1.69}}}, "structure": {"cell": {"a": 4.44, "c": 7.254}, "sites": [["La", "1a", 0, 0, 0], ["Sc", "1b", 0, 0, 0.5], ["Ga", "2d", "1/3", "2/3", 0.2892], ["Al", "2d", "1/3", "2/3", 0.7101]], "relaxed_in": "r²SCAN", "starting_structure": "a calculated one from the Alexandria database"}, "ground_state": {"method": "r²SCAN", "program": "dft", "energy_above_hull_meV_per_atom": 65, "magnetic_order": "none"}, "notes_on_the_results": {"notes": ["By Löwdin's projections, Al's p orbital along the axis of Vzz holds 0.70 electrons, and the two across it 0.74 each on average. These counts move charge from anions to cations, so they compare only between sites with like neighbours, and to about 0.03 electron. In our tests an imbalance of under 0.2 electron followed the gradient poorly.", "At La, Sc and Ga, a coarser mesh of k-points may change the gradient by up to a quarter, or by 0.04 × 10²¹ V/m² where it is small."]}, "run_times": {"this_property": ["r²SCAN single point with electric field gradients (6 atoms, 3,600 k-points): 13 s on 16 vCPUs (AMD EPYC).", "r²SCAN single point with electric field gradients (6 atoms, 1,764 k-points): 15 s on 4 vCPUs (AMD EPYC).", "r²SCAN single point (6 atoms, 847 k-points): 12 s on 4 vCPUs (AMD EPYC).", "Together these used 5.3 vCPU-minutes."]}}